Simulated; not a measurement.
{"formula": "HfCoPtZn", "space_group": "F-43m", "property": "plasma frequency and Fermi velocity", "method": {"name": "r²SCAN", "program": "The DFT code and BoltzTraP2 26.3.1", "known_error": "In our tests on 28 metals, its plasma frequencies missed the measured ones by 13% in the median and were mostly too high, most of all in the magnets Fe and FeSn, at 1.7 and 2.6 times the measured."}, "notes": ["BoltzTraP2 interpolated the bands from 168 irreducible k-points. The sums over the Fermi surface are at 300 K, without spin–orbit coupling, averaged over magnetic domains. The plasma frequency is Drude's, unscreened. All electrons are taken to have one mean free path λ, which isn't calculated. Correlations that make electrons heavier are left out.", "These are the figures of the magnetic order that is given, and can change much with that order.", "The remaining notes are on the crystal's structure and ground state.", "r²SCAN puts the magnetic metals Cr, Fe and Co too low in energy beside many of their compounds, so one that has been made can seem unstable, most of all where that element is among its competing phases.", "r²SCAN can give a metal moments that are too large, or that the real one lacks, and can choose the wrong order."], "caution": "The crystal's structure or ground state is in some doubt; see the notes after the results.", "structure": {"cell": {"a": 6.23}, "sites": [["Hf", "4a", 0, 0, 0], ["Co", "4c", 0.25, 0.25, 0.25], ["Pt", "4d", 0.75, 0.75, 0.75], ["Zn", "4b", 0.5, 0.5, 0.5]], "relaxed_in": "r²SCAN", "starting_structure": "a calculated one from the Alexandria database"}, "values": {"plasma_frequency_eV": 3.93, "rms_fermi_velocity_1e5_m_per_s": 5.72, "resistivity_times_mean_free_path_1e-16_ohm_m2": 18.6}, "ground_state": {"method": "r²SCAN", "program": "dft", "energy_above_hull_meV_per_atom": 27, "magnetic_order": "antiferromagnetic"}, "notes_on_the_results": {"notes": ["On their own k-mesh, these sums have 0.27 states per eV and atom at the Fermi level.", "The remaining notes are on the crystal's structure and ground state.", "The crystal's relaxation moved far from the starting structure.", "The crystal's relaxation began in space group I-4m2 with 4 atoms in the primitive cell, and ended within 0.03 Å of the higher symmetry of space group F-43m."]}, "run_times": {"this_property": ["r²SCAN single point with band energies, 3 runs (8 atoms, 1,944 k-points, spin-polarised): from 55 s (bands at 75 k-points) to 90 s (bands at 320 k-points) on 16 vCPUs (AMD EPYC), summing to 3.4 min.", "BoltzTraP2, band interpolation and Boltzmann transport, 2 runs (8 atoms, 14 bands): 9 s (75 irreducible k-points) and 12 s (168 irreducible k-points) on 4 vCPUs (Intel Xeon).", "Together these used 56 vCPU-minutes."]}}